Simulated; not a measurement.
{"formula": "Rb2AuNpO6", "space_group": "I4/mmm", "property": "refractive index and optical absorption", "method": {"name": "r²SCAN with spin–orbit coupling, by independent particles, with the shift that would give HSE06's gap without the coupling, and without excitons, local fields or phonons", "program": "dft", "known_error": "In our tests it missed 15 measured gaps of compounds of Tl, Pb or Bi by 0.4 eV on average, mostly too low, and eight refractive indices were 4% too high."}, "notes": ["Each transition is smeared by 0.1 eV, which limits how well an onset is placed.", "The remaining notes are on the crystal's structure and ground state.", "Where empty 5f levels set the gap, that in r²SCAN can be far narrower than a hybrid functional's, and we haven't tested it against measurement.", "With spin–orbit coupling a gap in r²SCAN is usually too narrow, so it needn't be nearer the real one than the gap without."], "caution": "Some of these results are doubtful; see the notes after them.", "structure": {"cell": {"a": 5.761, "c": 9.951}, "sites": [["Rb", "4d", 0, 0.5, 0.25], ["Au", "2a", 0, 0, 0], ["Np", "2b", 0, 0, 0.5], ["O", "4e", 0, 0, 0.3143], ["O", "8h", 0.2426, 0.2426, 0]], "relaxed_in": "r²SCAN", "starting_structure": "a calculated one from the Alexandria database"}, "values": {"refractive_index_at_long_wavelengths": 2.33, "electronic_permittivity": 5.44, "refractive_index_at_589_nm": 2.82, "refractive_index_at_589_nm_by_polarisation": {"across c": 3.16, "along c": 2.01}, "birefringence_at_long_wavelengths": 0.558, "birefringence_at_589_nm": 1.149, "abbe_number": null, "onset_of_direct_absorption_at_1_per_μm_eV": 2.1, "onset_above_band_gap_eV": 0.0, "onset_of_direct_absorption_at_10_per_μm_eV": 3.03, "direct_absorption_at_589_nm_per_μm": 3.6, "efficiency_of_an_ideal_solar_cell_0.5_μm_thick_by_direct_absorption_percent": 20.5}, "ground_state": {"method": "r²SCAN", "program": "dft", "energy_above_hull_meV_per_atom": 21, "magnetic_order": "none"}, "notes_on_the_results": {"notes": ["Every transition is moved up by 1.47 eV, which without the coupling would make the least direct gap 2.26 eV, as in HSE06. The coupling narrows r²SCAN's least direct gap by 0.16 eV, to 0.64 eV, which the shift makes 2.10 eV. It narrows r²SCAN's band gap by 0.15 eV, and the same change turns the 2.25 eV in HSE06 into 2.10 eV.", "Some polarisation reaches 1 per μm at 2.10 eV, and at 3.11 eV all of them do, a spread of 1.01 eV. By axis, it is first reached at 2.10 eV across c and 3.11 eV along c.", "Up to 9 eV, the mean ε₂, smoothed by 0.1 eV, has 6 peaks, of which the lowest in energy and the most prominent are 6.5 at 3.4 eV, 4.6 at 4.8 eV, 3.0 at 5.6 eV and 3.6 at 7.0 eV.", "Light of 589 nm lies above the direct gap, so the index there is the real part of a complex one, which we haven't tested and which can change fast with the wavelength. The mean index rises by 0.0315 from 656 to 486 nm, for an Abbe number of 58.1, which doesn't count, since the crystal absorbs at or near those wavelengths.", "Sunlight (AM1.5G) offers 12.5 mA/cm² above the band gap of 2.10 eV, of which a film 500 nm thick on a mirror, with no reflection at its front, absorbs 12.4. With only the radiative loss of a perfect absorber with that gap, a film's efficiency would be 20.5%. That is as uncertain as the absorption near the edge.", "Without the coupling, by the same functional and shift, absorption would reach 1 per μm at 2.91 eV, which is 0.66 eV above its band gap of 2.25 eV; the spread between polarisations would be 0.14 eV; the index at 589 nm would be 2.52; a film's efficiency would be 5.3%.", "With an empty 5f shell, the real absorption can begin far under HSE06's gap. UO₃'s begins about 1 eV under it (Wei et al., Chem. Sci. 16, 6744, 2025), and uranyl salts absorb from 2.5 eV (Skrodzki et al., Sci. Rep. 8, 11629, 2018), though our HSE06 gives UO₂F₂ a gap of 5.0 eV. The shift exceeds the unshifted direct gap with the coupling, so the strength of the absorption near the edge is uncertain. r²SCAN misplaces the f levels of Np, so the transitions from or to them are unreliable.", "HSE06's own gap with the coupling is 1.95 eV, where this spectrum takes 2.10."]}, "run_times": {"this_property": ["HSE06 single point with band energies (10 atoms, 5×5×5 k-mesh, bands at 4 k-points): 2.0 min on 16 vCPUs (Intel Xeon).", "r²SCAN+SOC single point with band energies (10 atoms, 5×5×5 k-mesh, with a search for the band edges over many further k-points): 1.8 min on 16 vCPUs (Intel Xeon).", "r²SCAN+SOC ground state and band symmetries (10 atoms, 6×6×6 k-mesh): 45 s on 16 vCPUs (Intel Xeon).", "r²SCAN+SOC single point with independent-particle optics (10 atoms, 6×6×6 k-mesh, 24×24×24 k-mesh for the optics, 94 empty bands): 50 min on 32 vCPUs (Intel Xeon).", "r²SCAN single point with independent-particle optics (10 atoms, 6×6×6 k-mesh, 24×24×24 k-mesh for the optics, 47 empty bands): 3.6 min on 16 vCPUs (Intel Xeon).", "r²SCAN single point with independent-particle optics (10 atoms, 200 k-points, 47 empty bands, k·p interpolation between the k-points): 4.2 min on 4 vCPUs (Intel Xeon).", "Together these used 29 vCPU-hours."]}}